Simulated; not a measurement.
{"formula": "C15H14N2OS2", "space_group": "P-1", "property": "electric field gradients and quadrupole couplings", "method": {"name": "r²SCAN+rVV10", "program": "dft", "known_error": "In our tests on 74 crystals, 83 quadrupole couplings of various elements lay typically 10% from the measured ones, and within 25% four times in five, though small ones can be far off."}, "notes": ["The gradients are for atoms at rest. Vzz is the tensor's principal value of largest size. A coupling is the size of eQVzz/h, for the isotope's tabulated quadrupole moment Q (Stone, IAEA, INDC(NDS)-0833, 2021). A site's number counts its element's sites in the structure's order.", "Our tests had no ²H, and no ¹⁴N in a molecule. Where water or a CH₃, NH₃ or NH₄ group turns, a measured coupling is an average, and can be far smaller.", "The remaining notes are on the crystal's structure and ground state.", "In a crystal of molecules, the gap in r²SCAN+rVV10 was typically 35 to 45% narrower than by G₀W₀ in our tests."], "caution": "Some of these results are doubtful; see the notes after them.", "values": {"sites": {"C1": {"Vzz_1e21_V_per_m2": 3.03, "asymmetry": 0.16}, "C2": {"Vzz_1e21_V_per_m2": 2.71, "asymmetry": 0.15}, "C3": {"Vzz_1e21_V_per_m2": 3.36, "asymmetry": 0.08}, "C4": {"Vzz_1e21_V_per_m2": 3.26, "asymmetry": 0.19}, "C5": {"Vzz_1e21_V_per_m2": 2.48, "asymmetry": 0.26}, "C6": {"Vzz_1e21_V_per_m2": -2.52, "asymmetry": 0.55}, "C7": {"Vzz_1e21_V_per_m2": 1.99, "asymmetry": 0.81}, "C8": {"Vzz_1e21_V_per_m2": 2.71, "asymmetry": 0.1}, "C9": {"Vzz_1e21_V_per_m2": 2.19, "asymmetry": 0.17}, "C10": {"Vzz_1e21_V_per_m2": -2.76, "asymmetry": 0.54}, "C11": {"Vzz_1e21_V_per_m2": 3.06, "asymmetry": 0.07}, "C12": {"Vzz_1e21_V_per_m2": 3.39, "asymmetry": 0.13}, "C13": {"Vzz_1e21_V_per_m2": 2.73, "asymmetry": 0.17}, "C14": {"Vzz_1e21_V_per_m2": 3.45, "asymmetry": 0.79}, "C15": {"Vzz_1e21_V_per_m2": 2.34, "asymmetry": 0.91}, "H1": {"Vzz_1e21_V_per_m2": 2.84, "asymmetry": 0.07, "isotope": "2H", "quadrupole_coupling_size_MHz": 0.196, "highest_NQR_line_MHz": 0.151}, "H2": {"Vzz_1e21_V_per_m2": 2.75, "asymmetry": 0.03, "isotope": "2H", "quadrupole_coupling_size_MHz": 0.19, "highest_NQR_line_MHz": 0.144}, "H3": {"Vzz_1e21_V_per_m2": 2.91, "asymmetry": 0.07, "isotope": "2H", "quadrupole_coupling_size_MHz": 0.201, "highest_NQR_line_MHz": 0.154}, "H4": {"Vzz_1e21_V_per_m2": 2.82, "asymmetry": 0.05, "isotope": "2H", "quadrupole_coupling_size_MHz": 0.195, "highest_NQR_line_MHz": 0.149}, "H5": {"Vzz_1e21_V_per_m2": 2.81, "asymmetry": 0.04, "isotope": "2H", "quadrupole_coupling_size_MHz": 0.194, "highest_NQR_line_MHz": 0.148}, "H6": {"Vzz_1e21_V_per_m2": 2.82, "asymmetry": 0.08, "isotope": "2H", "quadrupole_coupling_size_MHz": 0.195, "highest_NQR_line_MHz": 0.15}, "H7": {"Vzz_1e21_V_per_m2": 2.84, "asymmetry": 0.05, "isotope": "2H", "quadrupole_coupling_size_MHz": 0.197, "highest_NQR_line_MHz": 0.15}, "H8": {"Vzz_1e21_V_per_m2": 2.81, "asymmetry": 0.04, "isotope": "2H", "quadrupole_coupling_size_MHz": 0.194, "highest_NQR_line_MHz": 0.148}, "H9": {"Vzz_1e21_V_per_m2": 2.8, "asymmetry": 0.06, "isotope": "2H", "quadrupole_coupling_size_MHz": 0.193, "highest_NQR_line_MHz": 0.148}, "H10": {"Vzz_1e21_V_per_m2": 2.83, "asymmetry": 0.08, "isotope": "2H", "quadrupole_coupling_size_MHz": 0.195, "highest_NQR_line_MHz": 0.15}, "H11": {"Vzz_1e21_V_per_m2": 2.88, "asymmetry": 0.05, "isotope": "2H", "quadrupole_coupling_size_MHz": 0.199, "highest_NQR_line_MHz": 0.152}, "H12": {"Vzz_1e21_V_per_m2": 2.99, "asymmetry": 0.2, "isotope": "2H", "quadrupole_coupling_size_MHz": 0.207, "highest_NQR_line_MHz": 0.165}, "H13": {"Vzz_1e21_V_per_m2": 2.9, "asymmetry": 0.06, "isotope": "2H", "quadrupole_coupling_size_MHz": 0.2, "highest_NQR_line_MHz": 0.153}, "H14": {"Vzz_1e21_V_per_m2": 2.86, "asymmetry": 0.19, "isotope": "2H", "quadrupole_coupling_size_MHz": 0.197, "highest_NQR_line_MHz": 0.157}, "O": {"Vzz_1e21_V_per_m2": -15.2, "asymmetry": 0.13, "isotope": "17O", "quadrupole_coupling_size_MHz": 9.38, "highest_NQR_line_MHz": 2.81}, "N1": {"Vzz_1e21_V_per_m2": -6.51, "asymmetry": 0.55, "Vzz_axis": "at 87° to the line to its nearest atom, an H", "isotope": "14N", "quadrupole_coupling_size_MHz": 3.22, "highest_NQR_line_MHz": 2.85}, "N2": {"Vzz_1e21_V_per_m2": -6.63, "asymmetry": 0.47, "Vzz_axis": "at 90° to the line to its nearest atom, an H", "isotope": "14N", "quadrupole_coupling_size_MHz": 3.28, "highest_NQR_line_MHz": 2.84}, "S1": {"Vzz_1e21_V_per_m2": -22.5, "asymmetry": 0.81, "isotope": "33S", "quadrupole_coupling_size_MHz": 37.8, "highest_NQR_line_MHz": 20.9}, "S2": {"Vzz_1e21_V_per_m2": 20.3, "asymmetry": 0.81, "isotope": "33S", "quadrupole_coupling_size_MHz": 34.1, "highest_NQR_line_MHz": 18.8}}}, "structure": {"cell": {"a": 5.794, "b": 9.259, "c": 13.062, "alpha": 95.84, "beta": 91.79, "gamma": 91.66}, "sites": [["C", "2i", 0.0115, 0.2516, 0.0981], ["C", "2i", 0.0382, 0.0864, 0.7165], ["C", "2i", 0.0689, 0.5465, 0.1648], ["C", "2i", 0.1107, 0.5338, 0.7989], ["C", "2i", 0.1029, 0.8108, 0.4684], ["C", "2i", 0.1176, 0.2267, 0.5739], ["C", "2i", 0.1407, 0.6816, 0.8323], ["C", "2i", 0.1646, 0.3845, 0.4045], ["C", "2i", 0.1862, 0.1744, 0.667], ["C", "2i", 0.1823, 0.95, 0.3259], ["C", "2i", 0.1917, 0.3326, 0.062], ["C", "2i", 0.2204, 0.4796, 0.0955], ["C", "2i", 0.2504, 0.8985, 0.418], ["C", "2i", 0.3242, 0.7638, 0.7848], ["C", "2i", 0.4145, 0.0184, 0.1833], ["H", "2i", 0.0054, 0.8638, 0.9263], ["H", "2i", 0.0073, 0.4418, 0.4235], ["H", "2i", 0.0915, 0.049, 0.7891], ["H", "2i", 0.0921, 0.6612, 0.1898], ["H", "2i", 0.1217, 0.289, 0.3507], ["H", "2i", 0.1639, 0.7711, 0.5391], ["H", "2i", 0.2279, 0.4843, 0.7435], ["H", "2i", 0.2842, 0.4554, 0.3687], ["H", "2i", 0.3087, 0.28, 0.0078], ["H", "2i", 0.356, 0.2044, 0.7015], ["H", "2i", 0.3605, 0.5436, 0.0675], ["H", "2i", 0.3842, 0.8974, 0.9213], ["H", "2i", 0.4236, 0.9237, 0.4495], ["H", "2i", 0.4208, 0.1276, 0.3231], ["O", "2i", 0.382, 0.729, 0.6961], ["N", "2i", 0.3397, 0.0413, 0.2792], ["N", "2i", 0.4229, 0.8822, 0.845], ["S", "2i", 0.3184, 0.3366, 0.5171], ["S", "2i", 0.3293, 0.8777, 0.0981]], "relaxed_in": "r²SCAN+rVV10", "starting_structure": "a measured one from the Crystallography Open Database"}, "ground_state": {"method": "r²SCAN+rVV10", "program": "dft", "energy_above_hull_meV_per_atom": 176, "magnetic_order": "none"}, "notes_on_the_results": {"notes": ["By Löwdin's projections, N1's p orbital along the axis of Vzz holds 1.56 electrons, and the two across it 1.24 each on average; N2's p orbital along the axis of Vzz holds 1.57 electrons, and the two across it 1.24 each on average. These counts move charge from anions to cations, so they compare only between sites with like neighbours, and to about 0.03 electron. In our tests such counts followed large changes of a gradient, but not always those of about 10%.", "Where the asymmetry is near 1, Vzz's sign and axis say little.", "The remaining notes are on the crystal's structure and ground state.", "Its volume ends 7% smaller than in the measured structure from which it began. The calculation leaves out thermal and zero-point expansion."]}, "run_times": {"this_property": ["r²SCAN+rVV10 single point with electric field gradients (68 atoms, 60 k-points): 36 s on 16 vCPUs (AMD EPYC).", "r²SCAN+rVV10 single point (68 atoms, 60 k-points): 46 s on 16 vCPUs (AMD EPYC).", "Together these used 22 vCPU-minutes."]}}